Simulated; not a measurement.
{"guest": "F", "face": "CoAl(110)", "about": "F in place of Al, from the face inwards. That bears on whether it gathers at the face of a growing film of CoAl, or is buried in it. The face was cut from the crystal with a = 2.84 Å, with Al and Co outermost. It's the face that NiAl and RhAl have lowest in rev-vdW-DF2, and its surface energy is 5% above that of CoAl's own lowest, (210), at the middle of the film's range of chemical potentials. In r²SCAN+rVV10 a thinner clean slab has a lower magnetic state, which isn't used.", "method": "Plane-wave PAW DFT in VASP 6.6.1, with its usual datasets at 450 eV. rev-vdW-DF2 made the structures, from the proposals of the learned potential PET-MAD. RPBE, BEEF-vdW and r²SCAN+rVV10 are single points on those, with all lengths scaled to each one's own lattice. The face is an ideal one, in a small cell with no other defect, and energies are electronic unless they say otherwise. The slab is Al36Co36, 10.1 Å thick with its lowest 24 atoms held, in a cell of 0.68 nm² by 23.5 Å. Its k-mesh is 3×3 for structures and 4×4 shifted for energies, which are extrapolated from a Gaussian smearing of 0.2 eV, and have a dipole correction. The slab's runs have no spin, and each state was tested for a magnet from one start in rev-vdW-DF2. Against rev-vdW-DF2's, lengths are +1.3% in RPBE, +0.7% in BEEF-vdW, -0.7% in r²SCAN+rVV10. The guest is counted from HF less ½ H2, in the gas, and the atom that it replaces from solid Al, which needn't be in equilibrium with this compound.", "search": "One Al atom was replaced in each of 3 of its planes. At each site, PET-MAD relaxed 32 starts up to 1.5 Å off the site, and DFT the lowest one or two that stayed within 2.4 Å of it and left the other atoms on theirs. Any structure in which whole planes of the film had slid was set aside, even if lower, since these values are for the unfaulted film. The guest may be lower between the atoms, on top of the face, or where a neighbour has filled the site, none of which is sought here, and nor is any barrier.", "known_errors": ["Our check against measurements, mostly quoted ones, had only lone atoms in pure metals, with no halogen and only two on a lattice site. It added the interstitials' zero-point energies. For the deepest H's energy against the enthalpy of solution in the bulk, in 14 cases (H), rev-vdW-DF2 was off by a mean 0.11 eV (24% of their mean size), and by 21% in the changes between them, which met our mark. The first figure is 42% in RPBE, 52% in BEEF-vdW and 23% in r²SCAN+rVV10. For the face's state against the deepest, beside the enthalpy of segregation, in 15 cases (C, S, Si and H), rev-vdW-DF2 was off by a mean 0.29 eV (23% of their mean size), and by 56% in the changes between them, which missed our mark. The first figure is 25% in RPBE, 25% in BEEF-vdW and 30% in r²SCAN+rVV10. Those on a lattice site were off by 0.70 eV (50%) and 0.75 eV (79%), against measurements that we had marked beforehand as weak.", "In random samples, the differences between a case's states and tops moved by a mean 0.01 eV (1% of their mean size) and at most 0.10 eV, in 174 cases, with two more k-points each way in rev-vdW-DF2. Lone atoms' formation energies then moved by a mean 0.01 eV (1% of their mean size) and at most 0.14 eV, in 171 cases. The Bader charges' grid wasn't tested.", "Our DFT code, a second code with its own datasets, differed on the energies between states and tops by a mean 0.02 eV (1% of their mean size) and at most 0.14 eV, in 122 cases, and in r²SCAN+rVV10 by a mean 0.02 eV (1% of their mean size) and at most 0.15 eV, in 122 cases. It didn't repeat the formation energies.", "On lattice sites, a larger slab moved those differences in rev-vdW-DF2 by a mean 0.11 eV (13% of their mean size) and at most 0.53 eV, in 18 cases, and the formation energies by a mean 0.09 eV (5% of their mean size) and at most 0.59 eV, in 20 cases.", "Between the atoms, a larger slab moved those differences in rev-vdW-DF2 by a mean 0.08 eV (4% of their mean size) and at most 0.37 eV, in 9 cases, and the formation energies by a mean 0.05 eV (4% of their mean size) and at most 0.20 eV, in 9 cases.", "With three times the starts, on the same potential, 1 of 119 states and 1 of 15 tops were new or over 0.05 eV lower."], "sites": [{"site_under_the_outermost_atoms_Å": 0.0, "the_guest_lies": "beside or over the vacancy, rather than in it", "formation_energy_eV": {"rev-vdW-DF2": 1.93, "RPBE": 1.95, "BEEF-vdW": 1.75, "r²SCAN+rVV10": 1.96, "range": "0.21 eV, 11% of their mean size", "signs": "agree"}, "energy_over_that_at_4.1_Å_eV": {"rev-vdW-DF2": -3.35, "RPBE": -3.57, "BEEF-vdW": -3.61, "r²SCAN+rVV10": -3.76, "range": "0.41 eV, 11% of their mean size", "signs": "agree"}, "in_rev-vdW-DF2": {"move_off_the_site_Å": 2.22, "height_over_the_clean_face's_outermost_atoms_Å": 1.23, "nearest_neighbours_Å": {"Al": [1.79], "Co": [2.02]}, "bader_charge_e": -0.82, "largest_move_of_a_film_atom_Å": 0.12, "it_and_its_neighbours_Å": "F 0.00 0.00 1.23; Al -1.08 0.75 0.01; Co 1.41 0.22 -0.20"}}, {"site_under_the_outermost_atoms_Å": 2.1, "the_guest_lies": "beside or over the vacancy, rather than in it", "formation_energy_eV": {"rev-vdW-DF2": 4.76, "RPBE": 5.1, "BEEF-vdW": 4.89, "r²SCAN+rVV10": 5.09, "range": "0.34 eV, 7% of their mean size", "signs": "agree"}, "energy_over_that_at_4.1_Å_eV": {"rev-vdW-DF2": -0.52, "RPBE": -0.42, "BEEF-vdW": -0.47, "r²SCAN+rVV10": -0.63, "range": "0.21 eV, 41% of their mean size", "signs": "agree"}, "in_rev-vdW-DF2": {"move_off_the_site_Å": 1.14, "height_over_the_clean_face's_outermost_atoms_Å": -1.28, "nearest_neighbours_Å": {"Co": [2.03, 2.04, 2.12, 2.13], "Al": [2.04]}, "bader_charge_e": -0.82, "largest_move_of_a_film_atom_Å": 0.29, "it_and_its_neighbours_Å": "F 0.00 0.00 -1.28; Co 0.25 1.73 -0.25; Al -1.22 -0.44 0.28; Co 1.29 -1.19 -0.24; Co -1.65 1.02 -2.15; Co -0.65 -1.83 -2.16"}}, {"site_under_the_outermost_atoms_Å": 4.1, "the_guest_lies": "beside or over the vacancy, rather than in it", "formation_energy_eV": {"rev-vdW-DF2": 5.28, "RPBE": 5.52, "BEEF-vdW": 5.36, "r²SCAN+rVV10": 5.73, "range": "0.45 eV, 8% of their mean size", "signs": "agree"}, "in_rev-vdW-DF2": {"move_off_the_site_Å": 1.02, "height_over_the_clean_face's_outermost_atoms_Å": -3.32, "nearest_neighbours_Å": {"Al": [1.89], "Co": [2.1, 2.11, 2.22, 2.22]}, "bader_charge_e": -0.85, "largest_move_of_a_film_atom_Å": 0.18, "it_and_its_neighbours_Å": "F 0.00 0.00 -3.32; Al 1.32 0.46 -2.05; Co -1.22 1.19 -2.10; Co -0.19 -1.70 -2.10; Co 0.82 1.86 -4.20; Co 1.81 -0.95 -4.20"}}], "doubts": ["Some of these results are doubtful; see the notes after them."], "notes_on_the_results": {"doubts": ["The state at 2.1 Å is 0.03 eV lower with spin in rev-vdW-DF2, with a moment of 2.3 μB. Every method's energy includes that gain, and the structure wasn't relaxed with it."]}, "run_times": ["rev-vdW-DF2 single points on a crystal at several volumes in VASP, 2 runs (1 to 2 atoms): 338 to 364 s each on 16 vCPUs (AMD EPYC).", "RPBE single points on a crystal at several volumes in VASP, 2 runs (1 to 2 atoms): 19 to 24 s each on 16 vCPUs (AMD EPYC).", "BEEF-vdW single points on a crystal at several volumes in VASP, 2 runs (1 to 2 atoms): 347 to 388 s each on 16 vCPUs (AMD EPYC).", "r²SCAN+rVV10 single points on a crystal at several volumes in VASP, 2 runs (1 to 2 atoms): 83 to 100 s each on 16 vCPUs (AMD EPYC).", "a search with the learned potential PET-MAD, 4 runs (72 atoms): 66 to 81 s each on 16 vCPUs (AMD EPYC).", "rev-vdW-DF2 relaxation of a slab in VASP, with the learned potential PET-MAD choosing the steps, 8 runs (72 atoms): 465 to 1,199 s each on 16 vCPUs (AMD EPYC, Intel Xeon).", "rev-vdW-DF2 single point on a slab in VASP, with Bader's charges by critic2, 6 runs (72 atoms): 480 to 899 s each on 16 vCPUs (AMD EPYC).", "RPBE, BEEF-vdW and r²SCAN+rVV10 single points on a slab in VASP, 4 runs (72 atoms): 2,806 to 3,101 s each on 16 vCPUs (AMD EPYC).", "rev-vdW-DF2 test for spin in VASP, 4 runs (72 atoms): 2,544 to 11,708 s each on 16 vCPUs (AMD EPYC, Intel Xeon).", "rev-vdW-DF2 relaxation of a molecule, and its single points in four functionals, in VASP, 2 runs (2 atoms): 132 to 278 s each on 16 vCPUs (AMD EPYC, Intel Xeon)."]}